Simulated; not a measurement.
{"formula": "NaTlB2Br8", "space_group": "R-3", "property": "relaxed structure and formation energy", "method": {"name": "r²SCAN+rVV10", "program": "our DFT code"}, "notes": ["A learned potential took the relaxation's first steps, and DFT finished it. No distortion of lower symmetry was looked for, except any that an order of spins or orbitals brings, so the crystal may be unstable against one.", "The values with spin–orbit coupling rest on a further run, with no atom moved. All the others leave it out. In our tests on six compounds, our DFT code and VASP differed by 0.01 eV per atom on average in the coupling's effect on the formation energy.", "The hull is built from a list of measured and predicted phases of these elements, in the same method. Most of those were relaxed by a learned potential and then loosely by DFT, which in a few left the potential's cell as it was.", "Without spin–orbit coupling, which lowers free atoms of Tl, Pb, Bi and Po, the cohesive energy is too high.", "A label such as Br1 counts that element's sites, in the structure's order.", "Our list of phases has no other structure of this formula, so none was compared.", "Without spin–orbit coupling, the gap in r²SCAN+rVV10 of a halide of Tl or Pb is typically about 10% too narrow.", "With spin–orbit coupling a gap in r²SCAN+rVV10 is usually too narrow, so it needn't be nearer the real one than the gap without."], "values": {"formation_energy_eV_per_atom": -0.834, "energy_above_hull_meV_per_atom": 5, "cohesive_energy_eV_per_atom": 3.16, "band_gap_eV": 4.85, "gap_is_direct": false, "least_direct_gap_eV": 4.89, "density_g_per_cm3": 4.5, "volume_Å3_per_atom": 27.29, "magnetic_order": "none", "formation_energy_with_spin_orbit_eV_per_atom": -0.815, "band_gap_with_spin_orbit_eV": 4.2, "least_direct_gap_with_spin_orbit_eV": 4.23, "dimensions_of_bonding": 3, "is_polar": false, "nearest_neighbours_Å": {"B–Br": 2.01, "Na–Br": 2.98, "Tl–Br": 3.55}, "neighbours": {"Na": "6 Br at 2.98 Å [NaBr₆ octahedron]", "Tl": "12 Br (6 at 3.55 and 6 at 3.69 Å) [TlBr₁₂ cuboctahedron]", "B": "4 Br (1 at 2.01 and 3 at 2.03 Å)", "Br1": "1 B at 2.01 Å and 3 Tl at 3.69 Å", "Br2": "1 B at 2.03 Å, 1 Na at 2.98 Å and 1 Tl at 3.55 Å"}, "lowest_mixture_of_other_formulas": [{"formula": "TlBBr4", "space_group": "P2_1/c", "share_of_atoms": 0.5, "formation_energy_eV_per_atom": -0.708, "structure_is_by_analogy": true}, {"formula": "BBr3", "space_group": "P6_3/m", "share_of_atoms": 0.333, "formation_energy_eV_per_atom": -0.555, "structure_is_from": "the Materials Project"}, {"formula": "NaBr", "space_group": "Fm-3m", "share_of_atoms": 0.167, "formation_energy_eV_per_atom": -1.8, "structure_is_from": "the Materials Project"}], "energy_above_that_mixture_meV_per_atom": 5}, "structure": {"cell": {"a": 6.389, "c": 27.792}, "sites": [["Na", "3a", 0, 0, 0], ["Tl", "3b", 0, 0, 0.5], ["B", "6c", 0, 0, 0.2452], ["Br", "6c", 0, 0, 0.173], ["Br", "18f", 0.0193, 0.3829, 0.9359]], "relaxed_in": "r²SCAN+rVV10", "before_relaxation": {"source": "a calculated one from the Alexandria database", "space_group": "R-3", "cell": {"a": 6.59, "c": 29.226}, "sites": [["Na", "3a", 0, 0, 0], ["Tl", "3b", 0, 0, 0.5], ["B", "6c", 0, 0, 0.2465], ["Br", "6c", 0, 0, 0.1772], ["Br", "18f", 0.0261, 0.3909, 0.9357]]}}, "notes_on_the_results": {"notes": ["Through its 6 Br, Na shares corners with 6 Tl and 6 B. Through its 12 Br, Tl shares edges with 6 Tl and 6 B, and corners with 6 Na. Through its 4 Br, B shares edges with 3 Tl, and corners with 3 Na.", "The formation energy is relative to bcc Na, hcp Tl, α-rhombohedral B and solid Br₂.", "The relaxed crystal is itself among the listed phases, one from Alexandria.", "No moments survive from a start with parallel spins.", "The band gap is indirect, from the zone-boundary point k = (0, 0.5, 1) to a point near k = (0, 0, 0.8). The least direct gap lies at a point near k = (0, 0, 0.62). Here k is in the reciprocal axes of the conventional cell."], "on_the_method": {"known_error": "On compounds with a large volume per atom in our tests, it missed measured formation enthalpies by 0.06 eV per atom and volumes by 1.7% on average. Its competing phases and elements may have used any of our builds. Put on one zero, their energies agreed within 0.13 meV per atom in nine of ten, but about one magnetic run in fifty ended in another state."}}, "run_times": {"relaxation_and_ground_state": ["The learned potential PET-MAD, first guess at the structure, which DFT may not use (12 atoms): 16 s on 4 vCPUs (Intel Xeon).", "Our DFT code, r²SCAN+rVV10 single point, 2 runs (12 atoms): 8 s (25 k-points) and 13 s (32 k-points, spin-polarised) on 4 vCPUs (Intel Xeon).", "Our DFT code, r²SCAN+rVV10 relaxation, 2 runs (12 atoms): 5 s (196 k-points, 2 steps) and 11 s (32 k-points, 7 steps) on 16 vCPUs.", "Our DFT code, r²SCAN+rVV10 single point with band energies, 2 runs (12 atoms, 32 k-points): 3 s (bands at 31 k-points) and 4 s (bands at 51 k-points) on 16 vCPUs (AMD EPYC).", "Our DFT code, r²SCAN+rVV10+SOC single point with band energies, 2 runs (12 atoms, 25 k-points): 9 s (bands at 12 k-points) and 29 s (with a search for the band edges over many further k-points) on 16 vCPUs (Intel Xeon).", "Together these used 19 vCPU-minutes."]}}